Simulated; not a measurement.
{"material": "amorphous Hf₃₄Al₃₁Si₂₉La₆ oxynitride with 13% N", "nominal_atomic_percent": {"Al": 11.46, "Hf": 12.57, "La": 2.22, "N": 8.19, "O": 54.83, "Si": 10.72}, "how_its_cells_were_made": "The learned potential PET-MAD-S 1.6 cooled 6 melts of about 100 atoms (starting temperature 4100 to 4500 K) at 90 to 98 K/ps, with its pressure corrected to DFT's, to 45% of their starting temperature, and then to 300 K in a few ps. VASP, in r²SCAN+rVV10 without spin, then relaxed each glass's atoms and volume at 0 K. Springs kept the hot anions from pairing. So fast a quench leaves more disorder than a real glass has, and the composition may really crystallise or unmix.", "cell": "Number 1 of 6. One cell's values scatter about the glass's.", "atoms_in_the_cell": {"Al": 12, "Hf": 12, "La": 2, "N": 8, "O": 55, "Si": 11}, "structure": {"method": "A learned potential's quench, last relaxed in r²SCAN+rVV10 by our DFT code.", "cubic_cell_side_angstrom": 10.962, "positions_angstrom": {"Al": [[8.79, 9.21, 2.2], [10.09, 6.45, 9.24], [1.87, 9.98, 6.85], [7.73, 3.13, 8.3], [4.12, 8.93, 3.86], [7.93, 8.44, 10.53], [1.92, 7.87, 8.59], [10.24, 9.63, 5.01], [7.01, 5.12, 6.03], [2.85, 3.77, 2.8], [0.91, 1.93, 2.22], [9.58, 4.41, 6.9]], "Hf": [[6.64, 3.39, 0.46], [5.75, 7.19, 1.35], [3.12, 9.08, 0.92], [6.16, 10.54, 1.0], [2.05, 6.09, 0.1], [4.69, 9.18, 9.07], [5.65, 2.12, 3.7], [7.74, 1.34, 6.22], [0.62, 0.7, 9.99], [1.96, 1.98, 7.61], [10.3, 3.54, 10.39], [6.51, 5.94, 9.23]], "La": [[1.56, 6.65, 3.46], [8.79, 4.08, 3.12]], "N": [[9.02, 0.01, 5.24], [7.87, 3.52, 6.5], [1.08, 10.04, 5.22], [4.49, 10.18, 10.81], [10.24, 6.01, 7.49], [7.8, 1.32, 8.24], [10.32, 1.88, 3.45], [7.2, 8.7, 1.22]], "O": [[0.79, 8.31, 7.27], [5.96, 7.8, 9.9], [10.68, 9.48, 3.18], [7.81, 1.98, 4.13], [2.98, 3.69, 7.64], [2.54, 2.62, 1.41], [1.0, 2.09, 5.92], [1.14, 9.97, 0.15], [5.6, 0.67, 2.49], [0.44, 2.49, 8.91], [1.24, 6.29, 5.59], [7.47, 9.96, 9.78], [5.45, 10.28, 7.57], [2.44, 9.02, 3.08], [1.1, 7.65, 1.13], [1.26, 3.34, 3.51], [1.63, 0.39, 2.62], [2.63, 1.6, 9.87], [3.87, 2.69, 3.71], [4.09, 7.37, 4.6], [2.91, 8.14, 10.05], [3.53, 5.24, 3.47], [8.17, 5.84, 4.87], [9.27, 3.91, 8.7], [4.8, 2.69, 0.19], [1.14, 0.03, 8.16], [10.05, 6.21, 3.23], [2.1, 6.08, 8.76], [10.28, 3.92, 5.32], [2.92, 4.25, 10.22], [5.74, 1.23, 5.74], [8.48, 10.94, 2.44], [3.09, 8.96, 7.74], [9.63, 0.47, 10.02], [0.03, 5.39, 10.44], [8.73, 3.65, 0.67], [3.24, 0.55, 6.8], [4.45, 10.11, 5.01], [7.13, 6.1, 7.43], [6.34, 5.48, 0.41], [0.21, 2.09, 0.59], [4.81, 9.06, 2.23], [6.55, 3.5, 2.48], [3.69, 7.05, 1.11], [0.26, 7.87, 9.68], [5.94, 6.38, 3.08], [9.63, 8.82, 0.59], [8.38, 8.3, 3.65], [4.62, 5.62, 8.67], [10.03, 7.82, 5.43], [8.49, 6.93, 9.8], [5.47, 5.0, 5.26], [6.69, 3.88, 9.42], [1.87, 5.04, 1.67], [7.17, 1.23, 10.95]], "Si": [[0.15, 7.01, 6.5], [0.21, 8.62, 0.18], [1.25, 10.11, 3.56], [9.09, 7.02, 4.25], [4.79, 5.97, 4.17], [3.22, 4.89, 8.66], [0.25, 2.75, 4.68], [8.97, 0.84, 3.73], [8.04, 0.53, 9.7], [4.72, 0.03, 6.31], [3.24, 2.69, 10.9]]}}, "density": {"method": "The volume that VASP's r²SCAN+rVV10 gave after the learned potential's quench.", "known_error": "It was 4% from the measured density (root mean square) in 45 oxide glasses and dense films.", "g_per_cm3": 5.1}, "thermal_conductivity": {"method": "Calculated by the harmonic theory of Allen and Feldman, in r²SCAN+rVV10 without spin, by our plane-wave PAW DFT code. That relaxed the cell's atoms again at its volume, to 0.003 eV/Å, and found its force constants by perturbation theory, at 500 eV and Γ. They were interpolated to 4×4×4 wavevectors, with the long-ranged forces of the Born charges. A mode's diffusivity sums its couplings to the others by the heat flux, and we gave that sum's delta function a Gaussian's standard deviation of 1.3 meV, which is four spacings of the lower half of the modes. The modes have Bose–Einstein statistics, and the structure is frozen at every temperature. Anharmonicity, the long free paths of sound waves, any electrons' heat and a film's interfaces are left out.", "known_error": "It usually reads low, and it failed its check on films. For about 55 bulk oxide glasses at room temperature, it gave a median 0.8 of the measured value, and 0.65 to 1.1 for eight in ten. About a quarter of those were measured as diffusivities, which we multiplied by our own heat capacities. For 19 oxide and nitride films the median was 0.8 too, but that range was 0.5 to 1.6, and it predicted the changes between one laboratory's films no better than assuming none. In–Zn and In–Ga–Zn oxides read 0.45 to 0.75, and no oxide of Hf or Zr could be checked. Other temperatures are nearly unchecked, and the cold values can be much lower still, as Si₃N₄'s was at 100 K.", "at_300_k_w_per_m_k": 0.726, "along_x_y_and_z_at_300_k_w_per_m_k": [0.663, 0.757, 0.759], "by_temperature_w_per_m_k": {"100 K": 0.345, "150 K": 0.487, "200 K": 0.591, "250 K": 0.669, "300 K": 0.726, "400 K": 0.803, "500 K": 0.849, "600 K": 0.877}}, "dielectric_response": {"method": "Perturbation theory in r²SCAN+rVV10 by our DFT code, on a shifted 2×2×2 mesh, with the ions' part from the harmonic modes at Γ. One soft mode can dominate that part in a cell.", "known_error": "These weren't themselves checked against measurements. In 356 oxide cells both constants were a median 2% above those of a method in VASP, whose static constant erred by about 25% against measured oxides. That one was 1.6 to 1.8 times too high for five of nine films with much La or Zr, and only 0.4 to 0.6 of the four highest measured constants, those of Nb₂O₅, SrTa₂O₆, LaLuO₃ and a bismuth borate.", "electronic_dielectric_constant": 3.27, "static_dielectric_constant": 10.6, "mean_born_charges_e": {"Al": 2.86, "Hf": 4.47, "La": 4.02, "N": -2.33, "O": -2.07, "Si": 3.31}}, "run_times": ["r²SCAN+rVV10 relaxation, perturbation theory with a field and Allen–Feldman sums in our DFT code (100 atoms): 531 s on 16 vCPUs (AMD EPYC)."]}